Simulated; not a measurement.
{"formula": "LaAlTeO6", "space_group": "P-31c", "property": "Seebeck coefficient against doping and temperature", "of": {"carriers": "electrons"}, "method": {"name": "Boltzmann equation at a constant relaxation time, on r²SCAN's bands with spin–orbit coupling", "program": "The DFT code and BoltzTraP2 26.3.1", "known_error": "In our only tests with gaps over 1 eV in r²SCAN, on three oxides and TiCoSb, whose gaps reach 2.2 eV, it fell short of all 14 measured coefficients, typically by a third. Our checks add no k-points between the lines that a note describes, so a value can occasionally be off by several times what they show, above all where many bands cross near an edge, as in a supercell."}, "notes": ["Each mass is that of one parabolic band with as many electrons and the same conductivity or Seebeck coefficient.", "The values without an axis are for grains of all orientations side by side.", "While one sign of carrier conducts, the coefficient depends on how the relaxation time changes with energy, and not on its length. The second set of values has scattering in proportion to the density of states, which in doped crystals missed measurements by more, nearly always falling short, and sometimes had the wrong sign.", "The highest power factor is sought among the dopings of 10¹⁷ to 10²¹ per cm³ that give the coefficient the carriers' own sign, and leave the Fermi level within 0.5 eV of the gap.", "Doping only moves the Fermi level in the static crystal's bands, which is crude at 10²¹ per cm³. Phonon drag and polarons are left out, and whether the crystal can be so doped or so heated isn't calculated.", "The remaining notes are on the crystal's structure and ground state.", "The gap in r²SCAN is typically 20 to 30% too narrow, by our tests."], "structure": {"cell": {"a": 5.069, "c": 10.484}, "sites": [["La", "2b", 0, 0, 0], ["Al", "2c", "1/3", "2/3", 0.25], ["Te", "2d", "2/3", "1/3", 0.25], ["O", "12i", 0.0018, 0.3771, 0.1478]], "relaxed_in": "r²SCAN", "starting_structure": "a calculated one from the Alexandria database"}, "values": {"net_doping_per_cm3": [1e+18, 1e+19, 1e+20, 1e+21], "seebeck_coefficient_microvolt_per_K": {"300 K": [-453, -260, -101, -25], "600 K": [-554, -357, -175, -66], "900 K": [-629, -431, -243, -104]}, "seebeck_coefficient_with_scattering_by_density_of_states_microvolt_per_K": {"300 K": [-396, -206, -59, 63], "600 K": [-488, -292, -110, 41], "900 K": [-552, -355, -164, 3]}, "seebeck_coefficient_by_axis_microvolt_per_K": {"a": {"300 K": [-455, -262, -105, -27], "600 K": [-558, -362, -180, -63], "900 K": [-631, -433, -244, -97]}, "c": {"300 K": [-446, -253, -87, null], "600 K": [-534, -337, -153, null], "900 K": [-619, -422, -236, -139]}}, "conductivity_over_relaxation_time_1e18_per_ohm_m_s": {"300 K": [0.037, 0.36, 3.3, 15], "600 K": [0.031, 0.3, 2.8, 13], "900 K": [0.021, 0.21, 1.9, 11]}, "conductivity_over_relaxation_time_by_axis_1e18_per_ohm_m_s": {"a": {"300 K": [0.043, 0.43, 4.0, 20], "600 K": [0.037, 0.37, 3.4, 17], "900 K": [0.026, 0.26, 2.4, 13]}, "c": {"300 K": [0.024, 0.23, 2.0, null], "600 K": [0.018, 0.18, 1.5, null], "900 K": [0.011, 0.11, 0.99, 5.1]}}, "fermi_level_above_the_conduction_band_bottom_eV": {"300 K": [-0.07, -0.01, 0.09, 0.31], "600 K": [-0.2, -0.08, 0.06, 0.27], "900 K": [-0.38, -0.2, -0.01, 0.22]}, "conductivity_mass_in_electron_masses": {"300 K": [0.77, 0.78, 0.85, 1.9], "600 K": [0.92, 0.93, 1.0, 2.1], "900 K": [1.3, 1.4, 1.5, 2.6]}, "seebeck_mass_in_electron_masses": {"300 K": [0.73, 0.74, 0.79, 0.82], "600 K": [0.8, 0.8, 0.83, 1.1], "900 K": [0.95, 0.95, 0.99, 1.3]}, "highest_power_factor_over_relaxation_time_1e10_W_per_m_K2_s": {"300 K": 3.5, "600 K": 8.6, "900 K": 13}, "doping_at_that_power_factor_per_cm3": {"300 K": 6e+19, "600 K": 1e+20, "900 K": 3e+20}, "seebeck_coefficient_at_that_power_factor_microvolt_per_K": {"300 K": -130, "600 K": -152, "900 K": -160}, "gap_of_these_bands_eV": 4.51}, "ground_state": {"method": "r²SCAN", "program": "dft", "energy_above_hull_meV_per_atom": 0, "magnetic_order": "none"}, "notes_on_the_results": {"notes": ["The bands have a gap of 4.51 eV, against a gap of 4.51 eV without spin–orbit coupling. r²SCAN puts empty f bands too low and filled ones too high, so these results would be unreliable if the narrow f bands of La lay near a band edge, which this calculation doesn't tell.", "Within 0.3 eV of their bottom, the conduction bands have minima at Γ (one valley).", "The sums count the calculated bands' states within 1.2 eV of the band edges, with BoltzTraP2's limit on the Fermi function's argument (fd._FD_XMAX) set to 60. For the second set, our script finds the mean squared velocity at each energy in bins of 0.005 meV, on up to eight randomly shifted k-meshes.", "BoltzTraP2 interpolated the bands from 273 k-points that symmetry leaves distinct, and misses further points near the edges by about 2 meV. The crystal's lattice planes lie up to 10.5 Å apart, so each k-point near a band edge was put on a line of 16 across the zone, at right angles to those planes. As a check, the sums were repeated with lines of half as many, and with a Fourier series that is smoother from one line to the next, each time with other random shifts. That changes the given tables of Seebeck coefficients and conductivities by 5% or less, with a coefficient's size taken as at least 86 μV/K and at most 500. Any that it changes by over 5%, or doesn't give, is null, as is an axis's coefficient wherever its conductivity is. So is any mass or power factor that rests on one, or itself changes by over 10%, or whose best doping isn't settled."]}, "run_times": {"this_property": ["r²SCAN+SOC single point with band energies, 2 runs (18 atoms, 48 k-points): 13 s (bands at 35 k-points) and 24 s (bands at 89 k-points) on 16 vCPUs (AMD EPYC).", "r²SCAN+SOC single point with band energies (18 atoms, 48 k-points, bands at 195 k-points): 1.9 min on 16 vCPUs (Intel Xeon).", "BoltzTraP2, band interpolation and Boltzmann transport, 3 runs (18 atoms, 18 bands): from 30 s (141 irreducible k-points) to 40 s (273 irreducible k-points) on 4 vCPUs (AMD EPYC), summing to 1.8 min.", "BoltzTraP2, band interpolation and search for valleys (18 atoms, 18 bands, 84 irreducible k-points): 2 s on 4 vCPUs (AMD EPYC).", "Together these used 48 vCPU-minutes."]}}